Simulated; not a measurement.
{"formula": "(ClO2)GeF5", "space_group": "C222_1", "property": "lattice thermal conductivity", "of": {"temperature_K": 300}, "method": {"name": "harmonic phonons by finite displacements in r²SCAN+rVV10", "program": "Our DFT code for the forces and phonopy 4.13 for the interpolation, with our own scripts for the force constants and sums", "known_error": "In our tests of r²SCAN, 11 of 136 crystals with a measured structure had an imaginary mode, and in 7 crystals whose lowest mode was at 20i to 73i cm⁻¹, VASP's lay within 9 cm⁻¹ of it."}, "notes": ["Wavevectors q are in the reciprocal axes of the conventional cell. After ≡ comes the shortest equivalent one.", "The remaining notes are on the crystal's structure and ground state.", "The gap of a halide in r²SCAN+rVV10 is typically 25 to 35% too narrow, by our tests."], "structure": {"cell": {"a": 7.408, "b": 14.515, "c": 8.811}, "sites": [["Ge", "8c", 0.1153, 0.1155, 0.433], ["Cl", "4b", 0, 0.3879, 0.25], ["Cl", "4b", 0, 0.725, 0.25], ["O", "8c", 0.0693, 0.3244, 0.6249], ["O", "8c", 0.0928, 0.4369, 0.3643], ["F", "4a", 0.9755, 0, 0], ["F", "4b", 0, 0.0805, 0.25], ["F", "8c", 0.087, 0.1622, 0.0026], ["F", "8c", 0.1844, 0.2213, 0.3472], ["F", "8c", 0.1952, 0.4429, 0.8667], ["F", "8c", 0.2211, 0.1394, 0.6131]], "relaxed_in": "r²SCAN+rVV10", "starting_structure": "a calculated one from the Materials Project"}, "values": {"conductivity_W_per_m_K": null}, "ground_state": {"method": "r²SCAN+rVV10", "program": "our DFT code", "energy_above_hull_meV_per_atom": 0, "magnetic_order": "none"}, "notes_on_the_results": {"notes": ["No conductivity was calculated, since the Boltzmann equation needs every phonon to be real.", "There are imaginary modes at 2 of the 6 wavevectors that were calculated. The lowest calculated mode is 38i cm⁻¹ at the zone-boundary point q = (1, 0, 0) ≡ (0, 1, 0). It has 58% of its kinetic energy on F and 32% on Cl. So the crystal would distort at 0 K, unless zero-point motion prevents it. Heat can make such a structure stable, which harmonic phonons can't show."]}, "run_times": {"this_property": ["Our DFT code, r²SCAN+rVV10 single point, 250 runs: from 14 s (36 atoms, 64 k-points) to 2.2 min (72 atoms, 32 k-points) on 16 vCPUs, summing to 4.5 h.", "Our DFT code, r²SCAN DFPT permittivity and Born charges with their ground state (36 atoms, 36 k-points, further k-points of its own for the field's response): 82 s on 16 vCPUs (Intel Xeon).", "phonopy, phonon spectrum and thermal properties from given force constants (36 atoms): 11 s on 4 vCPUs (AMD EPYC).", "phonopy, phonon density of states from given force constants (36 atoms): 4 s on 4 vCPUs (AMD EPYC).", "Together these used 72 vCPU-hours."]}}